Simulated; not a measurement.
{"formula": "Ti3Ir2CuGa2Al", "space_group": "Amm2", "property": "orbital make-up of the electronic states", "method": {"name": "r²SCAN, with Löwdin's projections of the states", "program": "our DFT code", "known_error": "In our tests on 61 crystals, our DFT code and VASP agreed within 0.05 eV on a centre and 1 point on a share nine times in ten, but another choice of orbitals often changes a share by 10 to 60% of itself, and typically moves a centre by 0.1 eV, or by 0.3 for an early metal's d and 0.7 for a metal's p."}, "notes": ["Our DFT code projects the states on free atoms' orbitals, made orthogonal by Löwdin's method, and our own script averages over energy, so counts and shares are approximate.", "A shell's centre is the mean energy of the middle 80% of its filled states, over all its element's atoms, and its marks are the means around their 10% and 90% points. Its count includes its share of the bonds, so a formally empty shell has one too.", "Energies are from the Fermi level, and states are counted down to −12 eV, or −17 for Ti 3d, Ga 4s, Ga 4p and Al 3p. A shell may have gaps between its marks, so its centre is a mean and needn't be a level. Weight in a distant band can pull a mark far out, and the centre too.", "Densities of states are of both spins, and are converged to about 5%, except beside narrow peaks and in dips. Those at the Fermi level are averaged over about 0.1 eV, so beside a steep edge they take in its tail.", "The rest of the states lies in shells that aren't named, such as most elements' outer s, or in no orbital, as between the atoms. Most metals' empty p shells aren't projected on, so their neighbours' counts and shares take in part of that weight.", "These states are calculated without spin–orbit coupling, which would split Ir 5d."], "caution": "The crystal's structure or ground state is in some doubt; see the notes after the results.", "structure": {"cell": {"a": 2.973, "b": 12.446, "c": 7.174}, "sites": [["Ti", "2a", 0, 0, 0], ["Ti", "4d", 0, 0.1933, 0.4288], ["Ir", "4e", 0.5, 0.1629, 0.1196], ["Cu", "2a", 0, 0, 0.6197], ["Ga", "4e", 0.5, 0.1399, 0.755], ["Al", "2b", 0.5, 0, 0.3437]], "relaxed_in": "r²SCAN", "starting_structure": "a calculated one from the Open Quantum Materials Database"}, "values": {"filled_shells": {"Ti 3d": {"electrons_per_atom": 2.8, "centre_eV": -2.4, "lower_mark_eV": -5.4, "upper_mark_eV": -0.5}, "Ir 5d": {"electrons_per_atom": 8.0, "centre_eV": -3.56, "lower_mark_eV": -5.2, "upper_mark_eV": -1.9}, "Cu 3d": {"electrons_per_atom": 9.6, "centre_eV": -4.18, "lower_mark_eV": -5.1, "upper_mark_eV": -3.2}, "Ga 4s": {"electrons_per_atom": 1.2, "centre_eV": -7.32, "lower_mark_eV": -9.8, "upper_mark_eV": -2.6}, "Ga 4p": {"electrons_per_atom": 2.6, "centre_eV": -3.64, "lower_mark_eV": -7.4, "upper_mark_eV": -0.9}, "Al 3p": {"electrons_per_atom": 2.5, "centre_eV": -3.67, "lower_mark_eV": -7.1, "upper_mark_eV": -0.9}}, "states_at_the_fermi_level_per_eV_per_atom": 0.23, "mean_states_per_eV_per_atom_in_ranges_from_the_fermi_level": {"−1.5 to 0 eV": 0.52, "−0.3 to 0 eV": 0.31, "0 to 0.3 eV": 0.35, "0 to 1.5 eV": 0.86}, "shares_at_the_fermi_level_percent": {"Ti 3d": 66, "Ir 5d": 16, "Ga 4p": 7, "Al 3p": 3, "Ga 4s": 2, "Cu 3d": 2, "the rest": 4}, "states_at_the_fermi_level_per_eV_per_atom_of_its_element": {"Ti 3d": 0.45, "Ir 5d": 0.16, "Cu 3d": 0.049, "Ga 4s": 0.025, "Ga 4p": 0.069, "Al 3p": 0.058}}, "ground_state": {"method": "r²SCAN", "program": "our DFT code", "energy_above_hull_meV_per_atom": 6, "magnetic_order": "antiferromagnetic"}, "notes_on_the_results": {"notes": ["Within 1.5 eV of the Fermi level the density of states, per eV and atom and averaged over about 0.1 eV, is highest (1.47) at the upper end of that range. Within 1.5 eV of the Fermi level it is lowest (0.18) at −0.35 eV.", "The remaining notes are on the crystal's structure and ground state.", "Only some starts reach its moments, and DFT often gives such a metal moments that the real one lacks, so this one's may not be real."]}, "run_times": {"this_property": ["Our DFT code, r²SCAN single point with density of states (9 atoms, 432 k-points, 2,662-point k-mesh for the density of states, spin-polarised): 3.4 min on 16 vCPUs (AMD EPYC)."]}}